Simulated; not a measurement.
{"formula": "C15H6CuN7S", "space_group": "Pmn2_1", "property": "band gap", "method": {"name": "HSE06, without phonons or spin–orbit coupling, but for the values that name the coupling", "program": "dft", "known_error": "In our tests on 80 compounds of Cu or Ag, HSE06 missed the measured gap by 0.35 eV on average, and was usually too narrow."}, "notes": ["Coordinates of k are in the reciprocal axes of the conventional cell."], "structure": {"cell": {"a": 22.631, "b": 6.051, "c": 5.285}, "sites": [["Cu", "2a", 0, 0.0507, -0.0098], ["C", "2a", 0, 0.5704, 0.182], ["C", "4b", 0.0868, 0.9434, 0.6056], ["C", "4b", 0.1061, 0.2767, 0.7984], ["C", "4b", 0.1323, 0.9763, 0.4323], ["C", "4b", 0.1441, 0.8159, 0.2438], ["C", "4b", 0.153, 0.3221, 0.6385], ["C", "4b", 0.1662, 0.171, 0.4483], ["C", "4b", 0.2126, 0.2089, 0.2724], ["N", "2a", 0, 0.7546, 0.112], ["N", "4b", 0.0733, 0.0924, 0.7832], ["N", "4b", 0.154, 0.6876, 0.0876], ["N", "4b", 0.2492, 0.2369, 0.1236], ["H", "4b", 0.0607, 0.7933, 0.5997], ["H", "4b", 0.0943, 0.3922, 0.9464], ["H", "4b", 0.1787, 0.4715, 0.6628], ["S", "2a", 0, 0.3208, 0.3006]], "relaxed_in": "r²SCAN+rVV10", "starting_structure": "a measured one from the Crystallography Open Database"}, "values": {"band_gap_eV": 1.79, "gap_type": "indirect", "valence_top_at": "zone-boundary point k = (0.5, 0.5, 0.5)", "conduction_bottom_at": "zone-boundary point k = (0, 0.5, 0)", "least_direct_gap_eV": 1.84, "least_direct_gap_at": "zone-boundary point k = (0, 0.5, 0)", "band_gap_with_spin_orbit_eV": 1.79}, "ground_state": {"method": "r²SCAN+rVV10", "program": "dft", "energy_above_hull_meV_per_atom": 350, "band_gap_eV": 0.85, "magnetic_order": "none"}, "notes_on_the_results": {"notes": ["Spin–orbit coupling doesn't change the gap in r²SCAN on this structure, and so is taken not to change HSE06's."]}, "run_times": {"this_property": ["HSE06 single point with band energies (60 atoms, 18 k-points, bands at 7 k-points): 59 s on 32 vCPUs (AMD EPYC).", "r²SCAN single point, 2 runs (60 atoms): 14 s (18 k-points) and 29 s (60 k-points) on 16 vCPUs (AMD EPYC).", "r²SCAN single point with band energies, 2 runs (60 atoms, 32 k-points): 30 s (bands at 20 k-points) and 44 s (bands at 54 k-points) on 16 vCPUs (AMD EPYC).", "r²SCAN+SOC single point with band energies (60 atoms, 24 k-points, with a search for the band edges over many further k-points): 3.5 min on 16 vCPUs (AMD EPYC).", "Together these used 2.0 vCPU-hours.", "Of these, the runs added for a study of the band edges with spin–orbit coupling (methods run: r²SCAN, r²SCAN+SOC) used 87 vCPU-minutes.", "A calculation may also rest on runs that weren't added for it."]}}